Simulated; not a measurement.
{"formula": "CuAuBe4", "space_group": "F-43m", "property": "orbital make-up of the electronic states", "method": {"name": "r²SCAN, with Löwdin's projections of the states", "program": "our DFT code", "known_error": "In our tests on 61 crystals, our DFT code and VASP agreed within 0.05 eV on a centre and 1 point on a share nine times in ten, but another choice of orbitals often changes a share by 10 to 60% of itself, and typically moves a centre by 0.1 eV, or by 0.3 for an early metal's d and 0.7 for a metal's p."}, "notes": ["Our DFT code projects the states on free atoms' orbitals, made orthogonal by Löwdin's method, and our own script averages over energy, so counts and shares are approximate.", "A shell's centre is the mean energy of the middle 80% of its filled states, over all its element's atoms, and its marks are the means around their 10% and 90% points. Its count includes its share of the bonds, so a formally empty shell has one too.", "Energies are from the Fermi level, and states are counted down to −12 eV. A shell may have gaps between its marks, so its centre is a mean and needn't be a level. Weight in a distant band can pull a mark far out, and the centre too.", "Densities of states are of both spins, and are converged to about 5%, except beside narrow peaks and in dips. Those at the Fermi level are averaged over about 0.1 eV, so beside a steep edge they take in its tail.", "These states are calculated without spin–orbit coupling, which would split Au 5d."], "caution": "Some of these results are doubtful; see the notes after them.", "values": {"filled_shells": {"Cu 3d": {"electrons_per_atom": 9.7, "centre_eV": -3.48, "lower_mark_eV": -5.1, "upper_mark_eV": -2.3}, "Au 5d": {"electrons_per_atom": 9.4, "centre_eV": -6.23, "lower_mark_eV": -7.6, "upper_mark_eV": -3.4}}, "states_at_the_fermi_level_per_eV_per_atom": 0.13, "mean_states_per_eV_per_atom_in_ranges_from_the_fermi_level": {"−1.5 to 0 eV": 0.22, "−0.3 to 0 eV": 0.13, "0 to 0.3 eV": 0.13, "0 to 1.5 eV": 0.12}, "shares_at_the_fermi_level_percent": {"Au 5d": 12, "Cu 3d": 12, "the rest": 76}, "states_at_the_fermi_level_per_eV_per_atom_of_its_element": {"Cu 3d": 0.089, "Au 5d": 0.095}}, "structure": {"cell": {"a": 6.174}, "sites": [["Cu", "4a", 0, 0, 0], ["Au", "4c", 0.25, 0.25, 0.25], ["Be", "16e", 0.6254, 0.6254, 0.6254]], "relaxed_in": "r²SCAN", "starting_structure": "a calculated one from the Alexandria database"}, "ground_state": {"method": "r²SCAN", "program": "our DFT code", "energy_above_hull_meV_per_atom": 0, "magnetic_order": "none"}, "notes_on_the_results": {"notes": ["Within 1.5 eV of the Fermi level the density of states, per eV and atom and averaged over about 0.1 eV, is highest (0.39) at −1.40 eV. It stays above half of that from −1.88 to −0.83 eV, which reaches beyond those 1.5 eV. Within 1.5 eV of the Fermi level it is lowest (0.10) at +0.85 eV.", "The rest of the states lies in shells that aren't named, such as most elements' outer s, or in no orbital, as between the atoms. At the Fermi level it is so large that the named shells are a poor description. Most metals' empty p shells aren't projected on, so their neighbours' counts and shares take in part of that weight."]}, "run_times": {"this_property": ["Our DFT code, r²SCAN single point with density of states (6 atoms, 10×10×10 k-mesh, 18×18×18 k-mesh for the density of states): 22 s on 4 vCPUs (Intel Xeon)."]}}